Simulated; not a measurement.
{"formula": "Hf4ZnSnC2", "space_group": "P-6m2", "property": "optical response and colour of a metal", "method": {"name": "r²SCAN", "program": "dft", "known_error": "In our tests on 21 metals, its reflectance near 633 nm missed the measured one by 4 percentage points in the median, but by 19 to 28 in copper, TiN and AuAl₂, and in an earlier test by 38 in VN."}, "notes": ["The spectrum is that of independent particles, without local fields or spin–orbit coupling. The free electrons' damping isn't calculated, but taken as 0.1 eV. The transitions between bands are smeared by 0.1 eV, and their lifetimes, which would smooth peaks and dips, are left out.", "A reflectance is a flat surface's at normal incidence, and the colour is that of its mirror reflection in daylight. They and ε are means over polarisations. The film is free-standing and has that mean ε, and the sunlight is AM1.5G. The sphere is far smaller than the wavelength, and a value for a range is a mean over photon energy. The dip is the lowest clear local minimum from 390 to 750 nm, and its place is only rough.", "The lowest plasmon is taken as the first energy at which ε₁ rises through zero with an ε₂ under 2, or under 5 if that zero is sharp. The strongest peak of energy loss can lie far higher. Over 8 eV ε₁ often grazes zero, so the plasmon can be many eV wide, and another zero could have counted. Its energy hasn't been tested against measurement."], "values": {"unscreened_plasma_energy_of_free_electrons_eV": 3.81, "least_unscreened_plasma_energy_over_polarisations_eV": 1.44, "polarisation_of_plasmon_and_onset": "across c", "lowest_plasmon_eV": 16.87, "interband_onset_eV": null, "reflectance_percent": {"450 nm": 41, "550 nm": 49, "633 nm": 55, "650 nm": 53}, "permittivity_at_633_nm": {"ε1": -0.78, "ε2": 22}, "dip_in_reflectance": {"wavelength_nm": 400, "reflectance_percent": 38}, "interband_ε2": {"0.5 eV": 49, "0.75 eV": 33, "1 eV": 35, "1.25 eV": 34, "1.5 eV": 21, "2 eV": 21, "3 eV": 10, "5 eV": 8.9}, "plasmonic_quality_−ε1/ε2_at_633_nm": 0.04, "colour_CIELAB": {"L*": 76, "a*": 2, "b*": 9, "C*": 9}, "sunlight_absorbed_by_an_opaque_piece_percent": 45, "daylight_through_a_10_nm_film_percent": 30, "width_of_hyperbolic_range_eV": 0.0, "absorption_of_a_small_sphere_in_water_um2_per_um3": {"400 to 700 nm": 18, "700 to 1350 nm": 5.7}, "mean_interband_ε2_from_800_to_2500_nm": 34}, "structure": {"cell": {"a": 3.298, "c": 14.288}, "sites": [["Hf", "2g", 0, 0, 0.3316], ["Hf", "2h", "1/3", "2/3", 0.1584], ["Zn", "1a", 0, 0, 0], ["Sn", "1d", "1/3", "2/3", 0.5], ["C", "2i", "2/3", "1/3", 0.2455]], "relaxed_in": "r²SCAN", "starting_structure": "a calculated one from the Open Quantum Materials Database"}, "ground_state": {"method": "r²SCAN", "program": "dft", "energy_above_hull_meV_per_atom": 52, "magnetic_order": "none"}, "notes_on_the_results": {"notes": ["The free electrons' plasma energy is 3.81 eV (4.6 across c and 1.4 along c). The plasmon is given for light polarised across c, where the crystal conducts best. That polarisation's ε₁ first rises through zero at 0.79 eV, but with an ε₂ of 25 that is too damped to count as a plasmon. The lowest zero that is sharp, or has little loss, is the plasmon at 16.87 eV.", "Up to 8 eV, the mean ε₂ of the transitions between bands has a local peak of 41 at 1.1 eV. For light polarised across c, the ε₂ of the transitions between bands is already over 1 at 0.3 eV, the lowest energy that is looked at, so no onset is given. A clear window, in which it stays under 1 just above the plasmon, is looked for only where the plasmon lies under 5 eV.", "At 633 nm, depending on the polarisation, it reflects 58% across c and 49% along c, a contrast of 9 points.", "The absorption of a small sphere of it in water has no strong, clear peak between 0.5 and 5 eV, but rises to 56 μm² per μm³ by 5 eV. The sphere's plasmon needs ε₁ near −3.5 and a small ε₂.", "From 3.96 eV to 5.15 eV, ε₁ is negative for one polarisation and positive for another, and that is the widest of several such stretches. But to count as hyperbolic it has to be larger in size than ε₂ in both, and no such range is 0.05 eV wide. Within that stretch it comes nearest at 4.84 eV, where ε is −1.7 + 8.1i across c and 4.1 + 12i along c."]}, "run_times": {"this_property": ["r²SCAN single point with independent-particle optics (8 atoms, 507 k-points, 131 bands, k·p interpolation between the k-points): 1.7 min on 4 vCPUs (AMD EPYC)."]}}